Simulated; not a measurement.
{"formula": "V3CAs", "space_group": "Cmcm", "property": "plasma frequency and Fermi velocity", "method": {"name": "r²SCAN", "program": "The DFT code and BoltzTraP2 26.3.1", "known_error": "In our tests on 28 metals, its plasma frequencies missed the measured ones by 13% in the median and were mostly too high, most of all in the magnets Fe and FeSn, at 1.7 and 2.6 times the measured."}, "notes": ["BoltzTraP2 interpolated the bands from 2024 irreducible k-points. The sums over the Fermi surface are at 300 K, without spin–orbit coupling. The plasma frequency is Drude's, unscreened. All electrons are taken to have one mean free path λ, which isn't calculated. Correlations that make electrons heavier are left out."], "values": {"plasma_frequency_eV": 3.51, "rms_fermi_velocity_1e5_m_per_s": 2.98, "resistivity_times_mean_free_path_1e-16_ohm_m2": 12.6, "lowest_plasma_frequency_eV": 2.97, "highest_plasma_frequency_eV": 3.84, "resistivity_times_mean_free_path_along_best_axis_1e-16_ohm_m2": 10.9, "resistivity_times_mean_free_path_along_worst_axis_1e-16_ohm_m2": 17.6}, "structure": {"cell": {"a": 3.131, "b": 10.025, "c": 7.634}, "sites": [["V", "4c", 0, 0.0453, 0.25], ["V", "8f", 0, 0.3732, 0.052], ["C", "4a", 0, 0, 0], ["As", "4c", 0, 0.7418, 0.25]], "relaxed_in": "r²SCAN", "starting_structure": "a measured one from the Crystallography Open Database"}, "ground_state": {"method": "r²SCAN", "program": "dft", "energy_above_hull_meV_per_atom": 23, "magnetic_order": "none"}, "notes_on_the_results": {"notes": ["The plasma frequency is 3.84 eV along c, 3.65 along a and 2.97 along b, with a root mean square of 3.51.", "The resistivity times λ is 10.9 × 10⁻¹⁶ Ω m² along a, 11.2 along c and 17.6 along b, with a harmonic mean of 12.6."]}, "run_times": {"this_property": ["r²SCAN single point with band energies, 8 runs (10 atoms, 432 k-points): from 8 s to 26 s (both of those: bands at 320 k-points) on 16 vCPUs, summing to 1.8 min.", "BoltzTraP2, band interpolation and Boltzmann transport, 4 runs (10 atoms): from 4 s (8 bands, 120 irreducible k-points) to 23 s (9 bands, 2,024 irreducible k-points) on 4 vCPUs (Intel Xeon), summing to 38 s.", "Together these used 32 vCPU-minutes."]}}